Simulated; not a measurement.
{"formula": "FePdSe4", "space_group": "C2/m", "property": "band gap", "method": {"name": "HSE06, without phonons or spin–orbit coupling", "program": "dft", "known_error": "In our tests HSE06 left no gap in two magnets that are measured to have one of about 1 eV or more."}, "notes": ["The calculation keeps the crystal's symmetry, so it could miss a gap that needs orbitals or charges to order, or atoms to pair.", "The remaining notes are on the crystal's structure and ground state.", "Without a U, r²SCAN+rVV10 can turn an insulating sulfide or selenide with moments into a metal, as r²SCAN did GaV₄S₈ in our tests, though most such metals had no gap in HSE06 either.", "r²SCAN+rVV10 can give a metal moments that are too large, or that the real one lacks, and can choose the wrong order."], "structure": {"cell": {"a": 12.047, "b": 3.629, "c": 6.354, "beta": 121.72}, "sites": [["Fe", "2a", 0, 0, 0], ["Pd", "2d", 0, 0.5, 0.5], ["Se", "4i", 0.1289, 0, 0.8074], ["Se", "4i", 0.3719, 0, 0.7104]], "relaxed_in": "r²SCAN+rVV10", "starting_structure": "a calculated one from the Alexandria database"}, "values": {"band_gap_eV": 0.0}, "ground_state": {"method": "r²SCAN+rVV10", "program": "dft", "energy_above_hull_meV_per_atom": 55, "band_gap_eV": 0.0, "magnetic_order": "ferromagnetic"}, "notes_on_the_results": {"notes": ["Neither spin has a gap at the Fermi level in HSE06."]}, "run_times": {"this_property": ["HSE06 single point with band energies, 2 runs (6 atoms, 135 k-points, bands at 14 k-points, spin-polarised): 66 to 93 s each on 16 vCPUs (AMD EPYC).", "PBEsol+U single point, 6 runs (6 atoms, 30 k-points, spin-polarised): 8 to 12 s each on 4 vCPUs (AMD EPYC), summing to 59 s.", "PBEsol+U search for the lowest filling of the orbitals (6 atoms, 30 k-points, spin-polarised, light settings): 81 s on 4 vCPUs (AMD EPYC).", "Together these used 52 vCPU-minutes."]}}